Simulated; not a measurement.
{"material": "amorphous Ge₃₅Te₄₆Se₁₉", "nominal_atomic_percent": {"Ge": 35.0, "Se": 19.0, "Te": 46.0}, "how_its_cells_were_made": "A learned potential (a NEP) cooled 6 melts of about 100 atoms (starting temperature 1200 K) at 0.7 K/ps, under 0.3 GPa, and another, PET-MAD, annealed them. VASP, in r²SCAN+rVV10 without spin, then relaxed each glass's atoms and volume at 0 K. The melts were cooled under a load, which was chosen to bring six trial glasses near their measured densities. So fast a quench leaves more disorder than a real glass has, and the composition may really crystallise or unmix.", "cell": "Number 1 of 6. One cell's values scatter about the glass's.", "atoms_in_the_cell": {"Ge": 35, "Se": 19, "Te": 46}, "structure": {"method": "A learned potential's quench, last relaxed in r²SCAN+rVV10 by our DFT code.", "cubic_cell_side_angstrom": 14.866, "positions_angstrom": {"Ge": [[11.09, 8.4, 0.99], [9.4, 1.92, 9.53], [0.34, 2.39, 13.26], [11.92, 9.5, 4.62], [7.36, 2.05, 3.69], [6.96, 0.26, 7.07], [0.99, 7.04, 9.6], [13.59, 13.42, 4.14], [0.19, 0.4, 10.16], [4.35, 11.78, 11.28], [6.09, 11.1, 8.24], [8.37, 12.21, 9.99], [12.23, 5.02, 2.94], [12.96, 2.89, 10.25], [11.94, 3.4, 0.92], [6.38, 4.54, 9.47], [1.13, 12.85, 4.22], [10.95, 9.75, 8.91], [0.82, 4.08, 1.54], [2.09, 13.13, 1.94], [13.16, 8.06, 12.7], [13.51, 7.53, 10.3], [13.33, 12.34, 1.87], [12.04, 13.89, 9.77], [5.54, 8.7, 2.87], [11.89, 6.39, 6.85], [7.72, 3.3, 12.83], [10.33, 10.44, 12.61], [3.41, 11.05, 1.68], [3.99, 1.71, 2.37], [8.62, 1.98, 1.54], [4.85, 7.25, 6.19], [5.67, 5.05, 3.01], [5.57, 10.62, 14.16], [0.97, 5.77, 13.01]], "Se": [[4.71, 12.9, 9.22], [2.4, 5.78, 11.08], [13.91, 4.48, 12.57], [12.68, 10.38, 12.97], [0.26, 2.52, 9.14], [13.29, 9.66, 9.19], [14.24, 2.29, 0.8], [0.49, 8.01, 13.63], [0.3, 12.66, 0.4], [5.4, 0.63, 3.96], [2.38, 4.75, 14.67], [7.35, 4.29, 4.5], [5.96, 12.57, 12.85], [9.54, 9.12, 10.73], [14.31, 13.5, 8.8], [5.21, 3.42, 1.31], [0.69, 10.49, 3.94], [6.72, 5.19, 11.76], [3.26, 10.08, 14.34]], "Te": [[8.96, 1.01, 5.51], [10.01, 13.18, 3.04], [14.05, 7.63, 6.08], [6.13, 11.15, 1.86], [10.3, 6.82, 2.93], [7.69, 0.06, 0.04], [9.13, 9.81, 0.0], [6.79, 8.75, 5.2], [13.38, 0.6, 12.21], [11.91, 5.67, 9.41], [2.54, 0.19, 11.18], [9.55, 10.56, 3.74], [1.97, 9.42, 9.02], [11.54, 1.32, 8.22], [8.56, 4.25, 0.24], [10.96, 1.6, 2.76], [13.23, 9.65, 2.11], [9.83, 12.92, 12.16], [14.68, 5.99, 2.99], [13.37, 0.98, 4.69], [13.01, 11.6, 5.89], [6.74, 8.77, 12.84], [3.65, 5.48, 4.64], [4.44, 9.13, 11.21], [2.61, 8.82, 6.31], [8.49, 3.92, 8.13], [2.09, 12.58, 12.29], [11.29, 13.15, 0.53], [3.27, 0.09, 0.48], [7.55, 0.03, 9.67], [2.47, 13.15, 6.45], [10.38, 12.22, 8.13], [7.04, 12.67, 6.17], [5.53, 6.91, 8.7], [5.98, 1.42, 13.24], [11.57, 6.57, 14.06], [9.97, 8.21, 7.0], [4.38, 11.2, 5.91], [6.5, 6.86, 1.32], [11.48, 4.23, 5.42], [10.02, 2.45, 12.0], [0.75, 5.67, 7.38], [1.97, 2.8, 3.55], [2.84, 8.91, 3.09], [4.61, 2.63, 9.56], [4.81, 1.81, 6.97]]}}, "density": {"method": "The volume that VASP's r²SCAN+rVV10 gave after the learned potential's quench.", "known_error": "It was about 4% under the measured density in 32 chalcogenide glasses and films.", "g_per_cm3": 5.01}, "thermal_conductivity": {"method": "Calculated by the harmonic theory of Allen and Feldman, in r²SCAN+rVV10 without spin, by our plane-wave PAW DFT code. That relaxed the cell's atoms again at its volume, to 0.003 eV/Å, and found its force constants by perturbation theory, at 300 eV and Γ. They were interpolated to 4×4×4 wavevectors, with the long-ranged forces of the Born charges. A mode's diffusivity sums its couplings to the others by the heat flux, and we gave that sum's delta function a Gaussian's standard deviation of 0.33 meV, which is four spacings of the lower half of the modes. The modes have Bose–Einstein statistics, and the structure is frozen at every temperature. Anharmonicity, the long free paths of sound waves, any electrons' heat and a film's interfaces are left out.", "known_error": "It usually reads low, and it failed its check on changes. For about 35 chalcogenide glasses and films at room temperature, it gave a median of about 0.75 of the measured value, and 0.6 to 1.15 for eight in ten. Most bulk selenides read about 0.7, as did Ge₂Sb₂Te₅, the best-measured film, while one laboratory's films and two Te-rich glasses mostly read high. It followed the changes among bulk Ge–Ga–Se glasses, but among like tellurides it did worse than assuming none. Other temperatures are unchecked, and many such glasses soften or crystallise below 600 K.", "at_300_k_w_per_m_k": 0.126, "along_x_y_and_z_at_300_k_w_per_m_k": [0.118, 0.114, 0.147], "by_temperature_w_per_m_k": {"100 K": 0.117, "150 K": 0.123, "200 K": 0.125, "250 K": 0.126, "300 K": 0.126, "400 K": 0.127, "500 K": 0.127, "600 K": 0.127}}, "dielectric_response": {"method": "Perturbation theory in r²SCAN+rVV10 by our DFT code, on one shifted k-point, with the ions' part from the harmonic modes at Γ. One soft mode can dominate that part in a cell.", "known_error": "These weren't checked against measurements, and defect levels in a quenched cell's gap can inflate them. In 99 chalcogenide cells the electronic constant was a median 6% above that of a method in VASP, and the static one 9%. In this cell, the program warned that the k-points may be too few for this response.", "electronic_dielectric_constant": 12.7, "static_dielectric_constant": 21.8, "mean_born_charges_e": {"Ge": 2.08, "Se": -1.73, "Te": -0.87}}, "run_times": ["r²SCAN+rVV10 relaxation, perturbation theory with a field and Allen–Feldman sums in our DFT code (100 atoms): 2,547 s on 16 vCPUs (AMD EPYC)."]}